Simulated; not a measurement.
{"formula": "PaTa3O10", "space_group": "Fddd", "property": "relaxed structure and formation energy", "method": {"name": "r²SCAN", "program": "dft", "known_error": "On compounds of Pa to Cm in our tests, with or without rVV10, it missed over 50 measured formation enthalpies by 0.07 to 0.08 eV per atom and 147 volumes by 2.2% on average. Its competing phases and elements may have used any of our builds. Put on one zero, their energies agreed within 0.13 meV per atom in nine of ten, but about one magnetic run in fifty ended in another state."}, "notes": ["A learned potential took the relaxation's first steps, and DFT finished it. No distortion of lower symmetry was looked for, except any that an order of spins or orbitals brings, so the crystal may be unstable against one.", "The values with spin–orbit coupling rest on a further run, with no atom moved. All the others leave it out. With Pa to Cm we haven't tested the coupling's effect on the formation energy against measurement, and it can differ much between functionals and between programs.", "The hull is built from a list of measured and predicted phases of these elements, in the same method. Most of those were relaxed by a learned potential and then loosely by DFT, which in a few left the potential's cell as it was.", "In our tests the cohesive energies of 22 transition metals missed by 0.4 eV per atom on average, and a compound carries its elements' errors in proportion.", "In our tests the cohesive energies of Th to Cm missed by up to 1 eV per atom.", "A label such as Ta1 counts that element's sites, in the structure's order.", "The formation energy is relative to tetragonal Pa, bcc Ta and O₂ molecules.", "Our list of phases has no other structure of this formula, so none was compared.", "Few compounds of Pa have been made, so a missing competing phase is likelier than usual.", "Protactinium has no stable isotope, so this crystal is radioactive.", "Where empty 5f levels set the gap, that in r²SCAN can be far narrower than a hybrid functional's, and we haven't tested it against measurement."], "structure": {"origin_choice": 2, "cell": {"a": 7.446, "b": 12.887, "c": 15.81}, "sites": [["Pa", "8a", 0.125, 0.125, 0.125], ["Ta", "8b", 0.125, 0.125, 0.625], ["Ta", "16g", 0.125, 0.125, 0.3834], ["O", "16f", 0.125, 0.3271, 0.125], ["O", "16g", 0.125, 0.125, 0.0033], ["O", "16g", 0.125, 0.125, 0.501], ["O", "32h", 0.0734, 0.274, 0.8765]], "relaxed_in": "r²SCAN", "before_relaxation": {"source": "a guess, made by putting other elements into another crystal's structure, and relaxing or resizing it with learned potentials", "space_group": "Fddd", "origin_choice": 2, "cell": {"a": 7.453, "b": 12.899, "c": 15.818}, "sites": [["Pa", "8a", 0.125, 0.125, 0.125], ["Ta", "8b", 0.125, 0.125, 0.625], ["Ta", "16g", 0.125, 0.125, 0.383], ["O", "16f", 0.125, 0.3261, 0.125], ["O", "16g", 0.125, 0.125, 0.0028], ["O", "16g", 0.125, 0.125, 0.501], ["O", "32h", 0.0742, 0.2744, 0.876]]}}, "values": {"formation_energy_eV_per_atom": -3.299, "energy_above_hull_meV_per_atom": 0, "cohesive_energy_eV_per_atom": 7.49, "band_gap_eV": 3.39, "gap_is_direct": false, "least_direct_gap_eV": 3.47, "density_g_per_cm3": 8.18, "volume_Å3_per_atom": 13.55, "magnetic_order": "none", "formation_energy_with_spin_orbit_eV_per_atom": -3.298, "band_gap_with_spin_orbit_eV": 3.35, "least_direct_gap_with_spin_orbit_eV": 3.42, "dimensions_of_bonding": 3, "is_polar": false, "nearest_neighbours_Å": {"Ta–O": 1.86, "Pa–O": 1.92}, "neighbours": {"Pa": "8 O (2 at 1.92 and 6 at 2.60 Å, the nearest two 180° apart) [distorted PaO₈ hexagonal bipyramid]", "Ta1 and Ta2": "6 O at 1.86 to 2.16 Å [TaO₆ octahedron, uneven bonds, angles 83 to 97°]", "O1 and O4": "2 Ta at 1.96 to 1.97 Å (142 to 143° apart) and 1 Pa at 2.60 Å", "O2": "1 Pa at 1.92 Å and 1 Ta at 2.16 Å", "O3": "2 Ta at 1.86 and 1.96 Å (180° apart)"}, "shortest_distances_of_other_pairs_Å": {"Pa–Ta": 3.72, "Ta–Ta": 3.72}, "lowest_mixture_of_other_formulas": [{"formula": "Ta2O5", "space_group": "C2/c", "share_of_atoms": 0.5, "formation_energy_eV_per_atom": -3.09, "structure_is_by_analogy": true}, {"formula": "PaTaO5", "space_group": "C2/c", "share_of_atoms": 0.5, "formation_energy_eV_per_atom": -3.491, "structure_is_from": "Alexandria"}], "energy_above_that_mixture_meV_per_atom": -9}, "notes_on_the_results": {"notes": ["Through its 8 O, Pa shares edges with 6 Ta, and corners with 2 Ta. Through its 6 O, Ta1 shares edges with 2 Pa, and corners with 6 Ta (Ta–O–Ta 142 to 180°). Through its 6 O, Ta2 shares edges with 2 Pa, and corners with 1 Pa and 5 Ta (Ta–O–Ta 142 to 180°).", "The relaxed crystal is itself among the listed phases, one built by analogy with a form of UTa₃O₁₀.", "No moments survive from a start with parallel spins.", "The band gap is indirect, from Γ to a point near k = (0, 0, 0.47). At their nearest, the two edges' k-points lie 0.19 Å⁻¹ apart. The least direct gap lies at a point near k = (0, 0, 0.29). Here k is in the reciprocal axes of the conventional cell."]}, "run_times": {"relaxation_and_ground_state": ["The learned potential PET-MAD, first guess at the structure, which DFT may not use (28 atoms): 13 s on 4 vCPUs (AMD EPYC).", "r²SCAN single point, 2 runs (28 atoms): 14 s (16 k-points) and 30 s (3×3×3 k-mesh, spin-polarised) on 4 vCPUs (Intel Xeon).", "r²SCAN single point (28 atoms, 5×5×5 k-mesh): 5 s on 16 vCPUs (AMD EPYC).", "r²SCAN relaxation (28 atoms, 3×3×3 k-mesh, 7 steps): 17 s on 16 vCPUs (Intel Xeon).", "r²SCAN single point with band energies, 2 runs (28 atoms, 3×3×3 k-mesh): 13 s (bands at 38 k-points) and 17 s (bands at 54 k-points) on 16 vCPUs (Intel Xeon).", "r²SCAN single point with band energies (28 atoms, 3×3×3 k-mesh, bands at 7 k-points): 19 s on 4 vCPUs (Intel Xeon).", "r²SCAN+SOC single point with band energies (28 atoms, 16 k-points, bands at 11 k-points): 24 s on 16 vCPUs (Intel Xeon).", "Together these used 25 vCPU-minutes."]}}